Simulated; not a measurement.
{"title": "A matched pair for the selective deposition of Mo: MoCl₅, with CF₃COOH as the inhibitor, on TiN(100) and on SiO₂", "precursor": "MoCl₅ [molybdenum pentachloride]", "inhibitor": "CF₃COOH [trifluoroacetic acid]", "co-reactant": "H₂ [hydrogen]", "series": ["Selective deposition: each precursor, after CF₃COOH [trifluoroacetic acid], on two surfaces. The first is bare TiN(100), and the second is amorphous SiO₂ with 4.1 OH per nm²", "Selective deposition: MoCl₅ [molybdenum pentachloride], after each inhibitor, on two surfaces. The first is bare TiN(100), and the second is amorphous SiO₂ with 4.1 OH per nm²"], "method": "Plane-wave PAW DFT, on periodic slabs. Learned potentials quenched any glass and proposed the poses and paths, and r²SCAN+rVV10 refined the lowest, so it gives the structures, bond lengths and charges. The other functionals' energies are single points on those structures, with hybrids only where the slab has a gap. A lower pose or path may exist, and only a few sorts of first reaction were searched. On a layer those were up to three sorts at what is left of the surface, and one attack on the inhibitor.", "known_errors": "Such calculations failed our test of whether they predict a measured selectivity. A kinetic rule, which we fixed beforehand, turned their energies into a call of growth on one surface, on the other, or with no selectivity. It was right for 22 of 50 published cases (44%), where always saying “no selectivity” is right for 25. Of the 25 selective cases it got 6 and had 3 backwards, and it called 9 of the other 25 selective. Where all the functionals agreed it was right for 19 of 38. On 24 further cases it got 11, as does that same guess. This tests the slabs, the energies and that rule together, and says nothing of any one energy's accuracy. The simpler comparisons of rates that are given here weren't tested themselves, and neither they nor the methods' agreement should be read as a forecast of whether or where a film grows. Each surface is one small, ideal patch, which is taken to stay as it is. A rate is that of the most reactive site that was found, however scarce, so a face with few such sites can seem as reactive as one with many. Steps, grain boundaries, dirt, later reactions, the precursor's decomposition in the gas and the growth of nuclei are left out, so a ratio of first steps' rates isn't a film's selectivity. This method's transition states missed our check against measurements: r²SCAN+rVV10 put 18 of 19, mostly of small molecules on silicon and metals, lower against the gas than experiments do, and was off by 0.38 eV on average (76% of their mean size, or 3.7 decades in a rate at 250 °C), and rev-vdW-DF2 by 0.30 eV (59%). A second check judged r²SCAN+rVV10's mean errors by pass marks that we fixed beforehand. Its measurements are mostly of small molecules, and its desorptions mostly of weakly bound ones, near 200 K. The 55 free-energy barriers to desorption from metals were 22% off, mostly too high, which passes, but is no better than guessing one value for all (rev-vdW-DF2 was 30% off, mostly too low, and misses). Without Au and Ag r²SCAN+rVV10's error is 32%, which would miss. The 31 on bare oxides and graphite were 18% off, which passes (rev-vdW-DF2 was 29% off, and misses). The 20 prefactors of desorption were 1.5 decades off, mostly too high, which only just passes, but is no better than guessing one value for all. The 16 free-energy barriers to a first reaction on metals were 26% off, mostly too low, which misses (rev-vdW-DF2 was 26% off, mostly too low, and misses). The 14 free-energy barriers to a layer's decomposition on metals were 51% off, mostly too high, which misses, and is no better than guessing one value for all (rev-vdW-DF2 was 50% off, and misses). The worst was four times too high, in a perfect layer that left its fragments no free site, and 3 more layers gave no value. The 10 chances that a precursor reacts at a collision were 4.2 decades off, too high in 8, which misses, and is no better than guessing one value for all (rev-vdW-DF2 was 4.0 decades off, too high in 8, and misses). About half of those references are our estimates from the dose that saturates a face, whereas the calculation is for its best site. The 12 chances that H₂ or CH₄ reacts at a collision with a metal were 1.6 decades off, too high in 12, which passes (rev-vdW-DF2 was 1.0 decades off, too high in 10, and passes). The 43 full layers' densities were 27% off, which misses. On metals the outcome was right for 42 of 43 molecules that react on heating, and 18 of 27 that leave whole, which misses. Another 5 of its slowest cases hadn't ended. No rate was checked for a precursor of Mo, Ru or Hf, on a native oxide, or for any precursor on a layer. The SiO₂ slab isn't in its lowest form. The values here count from the slab as it was prepared, unless they say otherwise.", "definitions": "Energies are electronic ones, in eV, with no zero-point term. A binding energy, a top and a reaction energy count from the surface and the molecule apart, and are negative where they lie lower. A reaction's top is its highest saddle, or what stands in for one, and its products may lie higher still. Its barrier is that top above the whole molecule's bound state, as it's given. No barrier was searched between that state and the gas or a path's start, so the desorption barrier is taken as the binding's size. A reaction's values are those of the site where its path was followed, and its product may lie lower at another. A table of the fastest reaction's rates takes each method's own fastest at each temperature. But on a layer each reaction's way in from the gas was followed too, and gives the top where it's the harder step. A layer's loss counts from the intact layer, with any co-reactant apart. It's that of one of the better-held molecules, so a weaker one may go sooner, and the last ones later. A method that has no value for it is given r²SCAN+rVV10's in the fates. Those and the uptakes are a freshly dosed layer's, before any co-reactant. A star marks what is bound to the surface, and ·H a molecule or ligand that has taken up a hydrogen.", "rates": {"about": "Rates are by transition-state theory, from each named method's energies on r²SCAN+rVV10's structures, with a value for each temperature. The spread is the range of the methods' logarithms. rev-vdW-DF2 and optB88-vdW are close kin, so their agreement shows little. Gases are ideal, with their translation, rigid rotation, symmetry number and spin. Calculated vibrations are r²SCAN+rVV10's harmonic ones, of the whole molecule and of the surface's light atoms that it engages. A small imaginary one counts as real, and any under 50 cm⁻¹ is raised to that. Vibrations from the clean face are r²SCAN+rVV10's harmonic ones for the same sort of state without the inhibitor, so they leave out any entropy that crowding takes. Estimated vibrations come from a rule of ours, which turns a gas's rigid motions into soft vibrations and is fitted to calculated ones, so their prefactors are only typical ones. On 919 calculated states, most of them outside that fit, it misses the free energy's thermal part by 12% on average (about 13-fold in a rate at 280 °C), and by far more with bulky ligands, so it's shifted to match a like calculated state where there is one. Every site is taken to cover 0.2 nm², to match the calculated one, to ignore its neighbours and to trap each molecule that strikes it while it's empty. Desorption follows from that by detailed balance. “At once” marks a constant over kT/h, about 10¹³ s⁻¹, where this theory fails and no spread is given. A reaction's rate is how fast an unreacted site is converted for good, if that were its only reaction. A product can fall back until its by-product leaves, or until a further step uses it up, which is assumed to take a second. Only the time that a site spends unreacted is counted, so a rate can exceed that step's. A reaction with no barrier, whose product lies below the bound molecule, is taken straight from the gas, with no wait as that molecule, so its rate is an upper limit. A layer's group that leaves as a molecule counts as lost only once it's in the gas. An H atom that splits off an arriving molecule on a metal is assumed not to return. The rate includes the wait for a molecule, so it can't exceed the collisions, and methods that all reach that limit may still differ on the barrier. Tunnelling, other conformers and a weakly bound molecule's free gliding are left out, so the spread isn't the whole error. These are single steps on an ideal face, and not rates of growth.", "celsius": [250, 400, 550], "pressures_Pa": {"precursor": 10, "inhibitor": 100, "co-reactant": 100}}, "surfaces": {"TiN(100)": {"is": "bare TiN(100)", "work_function_eV": {"r²SCAN+rVV10": 2.79}}, "SiO₂": {"is": "amorphous SiO₂ with 4.1 OH per nm²", "note": "This is one patch of 1.5 nm² of one glass, whose sites differ from each other and from other patches'. It has strained small rings, and hollows about 5 Å deep.", "slab's_band_edges_from_the_vacuum_eV": {"r²SCAN+rVV10": {"highest_filled": -8.15, "lowest_empty": -1.93}, "HSE06-D3(BJ)": {"highest_filled": -9.09, "lowest_empty": -1.75}}}}, "precursor_on_the_clean_surfaces": {"TiN(100)": {"cell": "1.16 nm², 104 atoms before the gas, 3×3 k-points and 510 eV", "whole_molecule": {"held_by": "4 bonds between its Cl and the face's Ti and 1 bond between its Mo and the face's N", "shortest_distances_Å": {"its Cl to the face's Ti": 2.42, "its Mo to the face's N": 2.23}, "its_most_stretched_bond": "Mo–Cl, by 10%", "bader_charge_of_the_bound_molecule_e": -1.43, "binding_energy_eV": {"r²SCAN+rVV10": -6.57, "rev-vdW-DF2": -5.69, "optB88-vdW": -5.89, "spread": "0.88 eV (13%)"}, "vibrations": "calculated", "desorption": {"log10_prefactor_per_second_at_400_C": 18.9, "log10_rate_constant_per_second": {"r²SCAN+rVV10": [-43.1, -29.3, -20.5], "rev-vdW-DF2": [-34.6, -22.7, -15.1], "optB88-vdW": [-36.6, -24.2, -16.4], "spread": [8.5, 6.6, 5.4]}}}, "fastest_reaction_by_r²SCAN+rVV10_at_400_C": {"equation": "MoCl₅ → MoCl₄* + Cl*", "doubts": ["Some of these results are doubtful; see the notes after them."], "sort": "scission of its Mo–Cl bond", "lengths_at_its_top_Å": {"Mo–Cl, parting": 3.46}, "bader_charge_of_the_gas's_atoms_at_its_end_e": -1.78, "reaction_energy_eV": {"r²SCAN+rVV10": -6.79, "rev-vdW-DF2": -5.97, "optB88-vdW": -6.19, "spread": "0.82 eV (12%)"}, "vibrations": "calculated", "log10_prefactor_per_second_at_400_C": 12.8, "notes_on_the_results": {"doubts": ["By r²SCAN+rVV10 at 400 °C its product mostly falls back, so its rate rests on the assumed further step, and would be higher if that is quicker."]}}}, "SiO₂": {"cell": "1.45 nm², 101 atoms before the gas, 1×1 k-points and 540 eV", "whole_molecule": {"held_by": "1 bond between its Mo and the face's O and 1 hydrogen bond between its Cl and the face's H", "shortest_distances_Å": {"its Mo to the face's O": 2.28, "its Cl to the face's H": 2.11}, "bader_charge_of_the_bound_molecule_e": -0.04, "binding_energy_eV": {"r²SCAN+rVV10": -1.08, "rev-vdW-DF2": -0.9, "optB88-vdW": -1.18, "HSE06-D3(BJ)": -1.15, "spread": "0.28 eV (26%)"}, "vibrations": "calculated", "desorption": {"log10_prefactor_per_second_at_400_C": 17.6, "log10_rate_constant_per_second": {"r²SCAN+rVV10": [8.3, 10.4, 11.7], "rev-vdW-DF2": [10.0, 11.7, 12.8], "optB88-vdW": [7.4, 9.7, 11.1], "HSE06-D3(BJ)": [7.6, 9.9, 11.3], "spread": [2.6, 2.0, 1.7]}}}, "fastest_reaction_by_r²SCAN+rVV10_at_400_C": {"equation": "O–H* + MoCl₅ → O–MoCl₄* + HCl", "doubts": ["Some of these results are doubtful; see the notes after them."], "sort": "exchange of its Cl with the face's O–H", "lengths_at_its_top_Å": {"O–H, parting": 1.83, "H–Cl, forming": 1.31, "Mo–O, forming": 1.96}, "reaction_energy_with_the_by_product_in_the_gas_eV": {"r²SCAN+rVV10": -0.2, "rev-vdW-DF2": -0.15, "optB88-vdW": -0.4, "HSE06-D3(BJ)": -0.35, "spread": "0.25 eV (125%)"}, "the_same_with_the_product_settled_to_a_lower_form_which_the_rates_do_not_use_eV": {"r²SCAN+rVV10": -0.67, "rev-vdW-DF2": -0.5, "optB88-vdW": -0.65, "HSE06-D3(BJ)": -0.72, "spread": "0.22 eV (33%)"}, "desorption_barrier_of_the_by_product_eV": {"r²SCAN+rVV10": 0.34, "rev-vdW-DF2": 0.31, "optB88-vdW": 0.4, "HSE06-D3(BJ)": 0.37, "spread": "0.09 eV (26%)"}, "vibrations": "calculated", "log10_prefactor_per_second_at_400_C": 13.3, "notes_on_the_results": {"doubts": ["Another proposed path, which might be lower, came to nothing in DFT."]}}, "other_reactions": [{"equation": "MoCl₅ → MoCl₄* + Cl*", "no_result": "DFT followed it, but its top, its product or its rate was unsound, so its values are left out. As calculated it wasn't clearly faster than those that are given, though it might be."}]}}, "inhibitor_on_the_clean_surfaces": {"TiN(100)": {"cell": "1.16 nm², 104 atoms before the gas, 3×3 k-points and 570 eV", "whole_molecule": {"held_by": "1 bond between its O and the face's Ti and 1 bond between its C and the face's Ti", "shortest_distances_Å": {"its O to the face's Ti": 1.88, "its C to the face's Ti": 2.25}, "its_most_stretched_bond": "C–O, by 18%", "bader_charge_of_the_bound_molecule_e": -1.21, "binding_energy_eV": {"r²SCAN+rVV10": -1.7, "rev-vdW-DF2": -1.25, "optB88-vdW": -1.49, "spread": "0.45 eV (26%)"}, "vibrations": "calculated", "desorption": {"log10_prefactor_per_second_at_400_C": 18.0, "log10_rate_constant_per_second": {"r²SCAN+rVV10": [2.4, 5.9, 8.1], "rev-vdW-DF2": [6.6, 9.2, 10.8], "optB88-vdW": [4.3, 7.4, 9.3], "spread": [4.2, 3.3, 2.7]}}}, "fastest_reaction_by_r²SCAN+rVV10_at_400_C": {"equation": "CF₃COOH → O₂CCF₃* + H*, with the H going to the face's N", "doubts": ["Some of these results are doubtful; see the notes after them."], "sort": "scission of its O–H bond at the face's N", "bader_charge_of_the_gas's_atoms_at_its_end_e": -0.46, "vibrations": "calculated", "notes_on_the_results": {"doubts": ["No barrier was found on the path to its product. By r²SCAN+rVV10 at 400 °C its H could return within a second, so its rate holds only if that H is carried off."]}}}, "SiO₂": {"cell": "1.45 nm², 101 atoms before the gas, 1×1 k-points and 570 eV", "whole_molecule": {"held_by": "1 hydrogen bond between its H and the face's O and 1 hydrogen bond between its O and the face's H", "shortest_distances_Å": {"its H to the face's O": 1.69, "its O to the face's H": 1.75}, "its_most_stretched_bond": "O–H, by 3%", "bader_charge_of_the_bound_molecule_e": -0.03, "binding_energy_eV": {"r²SCAN+rVV10": -1.03, "rev-vdW-DF2": -0.92, "optB88-vdW": -1.11, "HSE06-D3(BJ)": -0.98, "ωB97M-V": -0.98, "spread": "0.19 eV (18%)"}, "vibrations": "calculated", "desorption": {"log10_prefactor_per_second_at_400_C": 17.6, "log10_rate_constant_per_second": {"r²SCAN+rVV10": [8.9, 10.8, 12.1], "rev-vdW-DF2": [9.9, 11.6, 12.7], "optB88-vdW": [8.0, 10.2, 11.5], "HSE06-D3(BJ)": [9.4, 11.2, 12.4], "ωB97M-V": [9.3, 11.2, 12.4], "spread": [1.9, 1.4, 1.2]}}}, "fastest_reaction_by_r²SCAN+rVV10_at_400_C": {"equation": "OH* + CF₃COOH → O₂CCF₃* + H₂O", "sort": "condensation of its O–H with the face's O–H group", "lengths_at_its_top_Å": {"O–H, parting": 1.35, "Si–O, parting": 1.81, "H–O, forming": 1.08, "Si–O, forming": 1.92}, "reaction_energy_with_the_by_product_in_the_gas_eV": {"r²SCAN+rVV10": 0.11, "rev-vdW-DF2": 0.14, "optB88-vdW": 0.03, "HSE06-D3(BJ)": 0.11, "ωB97M-V": 0.08, "spread": "0.11 eV (100%)"}, "the_same_with_the_product_settled_to_a_lower_form_which_the_rates_do_not_use_eV": {"r²SCAN+rVV10": -0.07, "rev-vdW-DF2": -0.05, "optB88-vdW": -0.14, "HSE06-D3(BJ)": -0.09, "ωB97M-V": -0.08, "spread": "0.09 eV"}, "desorption_barrier_of_the_by_product_eV": {"r²SCAN+rVV10": 0.67, "rev-vdW-DF2": 0.6, "optB88-vdW": 0.65, "HSE06-D3(BJ)": 0.63, "ωB97M-V": 0.59, "spread": "0.08 eV (12%)"}, "vibrations": "calculated", "log10_prefactor_per_second_at_400_C": 11.6}, "other_reactions": [{"equation": "CF₃COOH → O₂CCF₃* + H*, opening one of the face's Si–O bonds", "doubts": ["Some of these results are doubtful; see the notes after them."], "notes_on_the_results": {"doubts": ["At 400 °C its product mostly falls back.", "A path with a saddle 0.30 eV lower was passed over, for its poorer product or its other stages.", "Its reaction energy is that of a lower form of the product, to which no way was calculated."]}}]}}, "inhibitor_layers": {"TiN(100)": {"form": "a layer of C₂O₂F₃ from CF₃COOH, held by O–Ti bonds (CF₃COOH → C₂O₂F₃* + ½ H₂)", "molecules_in_the_cell": 10, "molecules_per_nm2": 5.6, "height_Å": 4.7, "bonds_to_the_face": {"O–Ti": {"for_each_molecule": 2.0, "mean_Å": 2.05}}, "share_of_the_face_hidden_from_above": 0.94, "widest_opening_from_above_Å": 0.9, "widest_opening_with_one_missing_Å": 3.1, "energy_of_adding_the_first_eV": {"r²SCAN+rVV10": -2.78, "rev-vdW-DF2": -2.46, "optB88-vdW": -2.65, "spread": "0.32 eV (12%)"}, "loss_by_heat": {"equation": "C₂F₃O₂* → C₂F₃O* + O*", "doubts": ["An acid's layer on a metal may also decompose by C–F scission, which wasn't searched, and so may go far sooner than this.", "Some of these results are doubtful; see the notes after them."], "reaction_energy_eV": {"r²SCAN+rVV10": 2.43, "rev-vdW-DF2": 2.5, "optB88-vdW": 2.34, "spread": "0.16 eV (7%)"}, "vibrations": "calculated and estimated", "log10_rate_of_crossing_its_top_per_molecule_per_second": {"r²SCAN+rVV10": [-11.7, -6.2, -2.6], "rev-vdW-DF2": [-12.3, -6.6, -3.0], "optB88-vdW": [-11.0, -5.6, -2.1], "spread": [1.3, 1.0, 0.9]}, "notes_on_the_results": {"doubts": ["By r²SCAN+rVV10 at 400 °C its product mostly falls back, so its rate of crossing is an upper limit on its decomposing by this path.", "In C₂F₃O₂* → C₂F₃O* + O* nothing was followed to the gas. Its products lie where the path ended, which may be far above their lowest places. So the molecule may decompose nearly as fast as it crosses that top.", "The layer is crowded, in that its weakest molecule gains 0.4 eV less than a lone one in r²SCAN+rVV10. Any one molecule's loss can relieve that, so a fast loss may only thin the layer."]}}, "loss_by_H₂": {"equation": "C₂F₃O₂* + H₂ → CF₃COOH + H*", "doubts": ["Some of these results are doubtful; see the notes after them."], "note": "In r²SCAN+rVV10 its top is crossed far faster than this, and the rate is set by the escape of what leaves.", "reaction_energy_with_the_by_product_adsorbed_eV": {"r²SCAN+rVV10": 1.51, "rev-vdW-DF2": 1.58, "optB88-vdW": 1.58, "spread": "0.07 eV (5%)"}, "reaction_energy_with_the_by_product_in_the_gas_eV": {"r²SCAN+rVV10": 3.02, "rev-vdW-DF2": 2.64, "optB88-vdW": 2.93, "spread": "0.38 eV (13%)"}, "vibrations": "calculated", "log10_rate_per_molecule_per_second": {"r²SCAN+rVV10": [-19.6, -13.1, -9.0], "rev-vdW-DF2": [-15.9, -10.3, -7.0], "optB88-vdW": [-18.7, -12.4, -8.5], "spread": [3.7, 2.8, 2.0]}, "notes_on_the_results": {"doubts": ["A stretch of its way has no located saddle, and a higher one may lie there.", "The layer is crowded, in that its weakest molecule gains 0.4 eV less than a lone one in r²SCAN+rVV10. Any one molecule's loss can relieve that, so a fast loss may only thin the layer."]}}}, "SiO₂": {"form": "a layer of C₂O₂F₃ from CF₃COOH, held by O–Si bonds, in place of some of the face's OH (CF₃COOH + OH* → C₂O₂F₃* + H₂O)", "molecules_in_the_cell": 5, "molecules_per_nm2": 3.4, "height_Å": 2.2, "bonds_to_the_face": {"O–Si": {"for_each_molecule": 1.0, "mean_Å": 1.66}}, "hydrogen_bonds": {"the face's O–H to its O": {"for_each_molecule": 0.2, "mean_Å": 1.77}}, "share_of_the_face_hidden_from_above": 0.7, "widest_opening_from_above_Å": 3.2, "widest_opening_with_one_missing_Å": 4.5, "face's_protons_left_in_the_cell": {"O–H": 1}, "energy_of_adding_the_first_eV": {"r²SCAN+rVV10": -0.07, "rev-vdW-DF2": -0.05, "optB88-vdW": -0.14, "HSE06-D3(BJ)": -0.09, "ωB97M-V": -0.08, "spread": "0.09 eV"}, "loss_by_heat": {"equation": "C₂F₃O₂* + H* → CF₃COOH", "doubts": ["Some of these results are doubtful; see the notes after them."], "reaction_energy_with_the_by_product_in_the_gas_eV": {"r²SCAN+rVV10": 1.47, "rev-vdW-DF2": 1.15, "optB88-vdW": 1.31, "HSE06-D3(BJ)": 1.39, "ωB97M-V": 1.44, "spread": "0.32 eV (22%)"}, "vibrations": "calculated", "log10_rate_per_molecule_per_second": {"rev-vdW-DF2": [7.8, 9.1, 9.7], "optB88-vdW": [6.3, 8.5, 9.3], "HSE06-D3(BJ)": [5.5, 7.7, 8.6], "ωB97M-V": [5.0, 7.2, 8.2]}, "notes_on_the_results": {"doubts": ["Another proposed path, which might be lower, came to nothing in DFT.", "The step C₂F₃O₂* + H* → CF₃COOH uses up a cell's 1 remaining acidic H, so by itself it can take at most 1 of its 5 molecules, and only thins the layer.", "The layer is crowded, in that its weakest molecule gains 0.3 eV less than a lone one in r²SCAN+rVV10. Any one molecule's loss can relieve that, so a fast loss may only thin the layer."]}}, "loss_by_H₂": {"equation": "C₂F₃O₂* + H₂ → CF₃COOH + H*", "doubts": ["Some of these results are doubtful; see the notes after them."], "reaction_energy_with_the_by_product_in_the_gas_eV": {"r²SCAN+rVV10": 1.09, "rev-vdW-DF2": 0.88, "optB88-vdW": 1.1, "HSE06-D3(BJ)": 0.84, "ωB97M-V": 1.04, "spread": "0.26 eV (24%)"}, "vibrations": "calculated", "log10_rate_per_molecule_per_second": {"r²SCAN+rVV10": [-14.8, -10.9, -8.4], "rev-vdW-DF2": [-14.2, -10.4, -8.0], "optB88-vdW": [-15.1, -11.1, -8.6], "HSE06-D3(BJ)": [-14.7, -10.8, -8.3], "ωB97M-V": [-16.9, -12.5, -9.7], "spread": [2.7, 2.1, 1.7]}, "notes_on_the_results": {"doubts": ["The layer is crowded, in that its weakest molecule gains 0.3 eV less than a lone one in r²SCAN+rVV10. Any one molecule's loss can relieve that, so a fast loss may only thin the layer."]}}}}, "precursor_on_a_full_layer": {"TiN(100)": {"cell": "1.78 nm², with 230 atoms in the slab and its layer, 2×2 k-points and a cutoff of 570 eV", "whole_molecule": {"held_by": "no bond or hydrogen bond, going by distances", "shortest_distances_Å": {"its Cl to an inhibitor's F": 3.13}, "height_of_its_Mo_above_the_undisturbed_layer's_highest_heavy_atom_Å": 3.4, "bader_charge_of_the_bound_molecule_e": -0.07, "binding_energy_eV": {"r²SCAN+rVV10": -0.37, "rev-vdW-DF2": -0.29, "optB88-vdW": -0.47, "spread": "0.18 eV (49%)"}, "vibrations": "estimated", "desorption": {"log10_rate_constant_per_second": {"r²SCAN+rVV10": ["at once", "at once", "at once"], "rev-vdW-DF2": ["at once", "at once", "at once"], "optB88-vdW": ["at once", "at once", "at once"]}}}}, "SiO₂": {"note": "These take the layer as given, though r²SCAN+rVV10 doesn't show it to stay at 250 or 400 or 550 °C.", "cell": "1.45 nm², with 126 atoms in the slab and its layer, 1×1 k-points and a cutoff of 570 eV", "not_searched": ["The clean face's reaction MoCl₅ → MoCl₄* + Cl* wasn't searched here."], "whole_molecule": {"held_by": "bonding of its Mo to an inhibitor's O", "shortest_distances_Å": {"its Mo to an inhibitor's O": 2.31}, "height_of_its_Mo_above_the_undisturbed_layer's_highest_heavy_atom_Å": -0.4, "bader_charge_of_the_bound_molecule_e": 0.0, "binding_energy_eV": {"r²SCAN+rVV10": -0.68, "rev-vdW-DF2": -0.48, "optB88-vdW": -0.75, "HSE06-D3(BJ)": -0.56, "spread": "0.27 eV (40%)"}, "vibrations": "estimated", "desorption": {"log10_prefactor_per_second_at_400_C": 17.6, "log10_rate_constant_per_second": {"r²SCAN+rVV10": [11.5, 12.9, "at once"], "rev-vdW-DF2": ["at once", "at once", "at once"], "optB88-vdW": [10.9, 12.4, "at once"], "HSE06-D3(BJ)": [12.7, "at once", "at once"]}}}, "fastest_reaction_by_r²SCAN+rVV10_at_400_C": {"equation": "[C₂F₃O₂]* + MoCl₅ → Cl* + [C₂F₃O₂]MoCl₄, where the inhibitor's group is in square brackets", "sort": "an attack at the O that anchors the inhibitor, with a ligand going to the face's Si", "lengths_at_its_top_Å": {"Mo–Cl, parting": 2.43, "O–Si, parting": 2.0, "Mo–O, forming": 2.33, "Cl–Si, forming": 2.42}, "reaction_energy_with_the_by_product_in_the_gas_eV": {"r²SCAN+rVV10": 0.27, "rev-vdW-DF2": 0.17, "optB88-vdW": 0.35, "HSE06-D3(BJ)": 0.27, "spread": "0.18 eV (67%)"}, "vibrations": "estimated", "log10_prefactor_per_second_at_400_C": 13.2}, "other_reactions": [{"equation": "O–H* + MoCl₅ → O–MoCl₄* + HCl", "doubts": ["Its way in between the inhibitors wasn't followed all the way from the gas, and may have a higher point."], "r²SCAN+rVV10": {"reaction_energy_with_the_by_product_in_the_gas_eV": 0.61}, "notes_on_the_results": {"doubts": ["In DFT its products didn't keep the equation's bonds while they lay together on the surface, so only their energy apart is given."]}}]}}, "precursor_on_a_layer_with_one_molecule_missing": {"TiN(100)": {"cell": "1.78 nm², with 223 atoms in the slab and its layer, 2×2 k-points and a cutoff of 570 eV", "whole_molecule": {"held_by": "no bond or hydrogen bond, going by distances", "shortest_distances_Å": {"its Cl to an inhibitor's F": 3.09}, "height_of_its_Mo_above_the_undisturbed_layer's_highest_heavy_atom_Å": 2.0, "bader_charge_of_the_bound_molecule_e": -0.14, "binding_energy_eV": {"r²SCAN+rVV10": -0.51, "rev-vdW-DF2": -0.35, "optB88-vdW": -0.62, "spread": "0.27 eV (53%)"}, "vibrations": "estimated", "desorption": {"log10_rate_constant_per_second": {"r²SCAN+rVV10": ["at once", "at once", "at once"], "rev-vdW-DF2": ["at once", "at once", "at once"], "optB88-vdW": [12.2, "at once", "at once"]}}}, "fastest_reaction_by_r²SCAN+rVV10_at_400_C": {"equation": "MoCl₅ → MoCl₄* + Cl*", "doubts": ["Some of these results are doubtful; see the notes after them."], "sort": "scission of its Mo–Cl bond", "lengths_at_its_top_Å": {"Mo–Cl, parting": 3.1}, "reaction_energy_eV": {"r²SCAN+rVV10": -1.79, "rev-vdW-DF2": -0.85, "optB88-vdW": -1.33, "spread": "0.94 eV (53%)"}, "vibrations": "from the clean face and estimated", "notes_on_the_results": {"doubts": ["By r²SCAN+rVV10 at 400 °C its product mostly falls back, so its rate rests on the assumed further step, and would be higher if that is quicker."]}}, "other_reactions": [{"equation": "MoCl₅ → its products* (Mo–Cl parted)", "doubts": ["Some of these results are doubtful; see the notes after them."], "r²SCAN+rVV10": {"reaction_energy_eV": -1.77}, "notes_on_the_results": {"doubts": ["No barrier was found.", "At 400 °C its product mostly falls back.", "That nothing hinders its way from the gas is the learned potential's finding alone."]}}]}, "SiO₂": {"note": "These take the layer as given, though r²SCAN+rVV10 doesn't show it to stay at 250 or 400 or 550 °C.", "cell": "1.45 nm², with 121 atoms in the slab and its layer, 1×1 k-points and a cutoff of 570 eV", "not_searched": ["The clean face's reaction MoCl₅ → MoCl₄* + Cl* wasn't searched here."], "whole_molecule": {"held_by": "no bond or hydrogen bond, going by distances", "shortest_distances_Å": {"its Cl to an inhibitor's C": 3.22}, "height_of_its_Mo_above_the_undisturbed_layer's_highest_heavy_atom_Å": -1.2, "bader_charge_of_the_bound_molecule_e": 0.03, "binding_energy_eV": {"r²SCAN+rVV10": -0.73, "rev-vdW-DF2": -0.58, "optB88-vdW": -0.89, "HSE06-D3(BJ)": -0.78, "spread": "0.31 eV (42%)"}, "vibrations": "estimated", "desorption": {"log10_prefactor_per_second_at_400_C": 16.5, "log10_rate_constant_per_second": {"r²SCAN+rVV10": [10.9, 12.2, 12.9], "rev-vdW-DF2": [12.3, "at once", "at once"], "optB88-vdW": [9.4, 11.0, 12.0], "HSE06-D3(BJ)": [10.4, 11.8, 12.7], "spread": [2.9, null, null]}}}, "fastest_reaction_by_r²SCAN+rVV10_at_400_C": {"equation": "O–H* + MoCl₅ → O–MoCl₄* + HCl", "sort": "exchange of its Cl with the face's O–H", "lengths_at_its_top_Å": {"O–H, parting": 1.35, "H–Cl, forming": 1.43, "Mo–O, forming": 2.02}, "reaction_energy_with_the_by_product_in_the_gas_eV": {"r²SCAN+rVV10": -0.01, "rev-vdW-DF2": 0.09, "optB88-vdW": -0.19, "HSE06-D3(BJ)": -0.18, "spread": "0.28 eV"}, "desorption_barrier_of_the_by_product_eV": "The products lie under 0.1 eV higher apart than where the path ended, which may be a strained state.", "vibrations": "calculated and from the clean face and estimated", "log10_prefactor_per_second_at_400_C": 11.8}, "other_reactions": [{"equation": "[C₂F₃O₂]* + MoCl₅ → Cl* + [C₂F₃O₂]MoCl₄, where the inhibitor's group is in square brackets", "r²SCAN+rVV10": {"reaction_energy_with_the_by_product_in_the_gas_eV": 0.18}}]}}, "comparison": {"about": "These are calculated steps on ideal slabs, and no forecast of whether or where a film grows, even where the methods agree. A rule that we built on such steps called 22 of 50 published cases of selective deposition rightly (44%), where always saying “no selectivity” gets 25. What follows comes from the same states as the rates above. The precursor's uptake is how often an empty site gains it for at least a second. Where the bound molecule stays that long, every collision is assumed to count, less any that a calculated saddle before that state turns back. Otherwise it's the collisions times the chance of its likeliest reaction that leaves its central atom there. It has a range where a product can fall back or carry that atom off, or where the whole molecule, if it ignored its neighbours, would fill most sites but leaves within a second, as the further step that uses that state up takes a second or no time. Where r²SCAN+rVV10 has a by-product leave within that second, its calculated exit is the further step, and gives no range. By our own criterion the inhibitor stays where a lone molecule takes the layer's form within 100 s at 100 Pa, and then can't return to the gas within a second. A form that loses an H to a metal, or an acidic one to a bare metallic nitride's N or a metal's adsorbed O (whose hop to the metal is assumed), stays instead unless it's over 0.2 eV uphill in free energy, with that H adsorbed or gone as H₂ at 0.1 Pa, and always where we lack the H's energy. The layer is then taken to be complete, unless heat removes one of its molecules, or takes one over the top of a scission on a metal (other than a β hydrogen's), within a second, which may only thin it, and the precursor then has no rate. Nor has it where a form that wouldn't last crosses such a top, or loses one of two fragments other than H, sooner than it returns to the gas. Otherwise, where no form stays the surface is taken to be clean, though a few molecules may still break there, and where only another form does, whose layer wasn't calculated, the precursor has no rate. A layer is full by our own cut-off on what a further molecule gains, and a missing molecule's site is as it was before the inhibitor came. Further bonds, cross-links and reactions of a molecule's leftover ligands are left out, and only a few sorts of loss were searched. A form that has given off a by-product is assumed not to return, though on a hydroxylated oxide it might, by taking a neighbouring OH's proton.", "the_inhibitor's_fate": {"TiN(100)": {"note": "These leave out a possible way of decomposing, which wasn't searched.", "r²SCAN+rVV10": ["stays", "stays", "stays"], "rev-vdW-DF2": ["stays", "stays", "stays"], "optB88-vdW": ["stays", "stays", "stays"]}, "SiO₂": {"r²SCAN+rVV10": ["reacts too slowly to stay", "is thinned by heat", "is thinned by heat"], "rev-vdW-DF2": ["reacts too slowly to stay", "reacts too slowly to stay", "reacts too slowly to stay"], "optB88-vdW": ["is thinned by heat", "is thinned by heat", "is thinned by heat"], "HSE06-D3(BJ)": ["reacts too slowly to stay", "reacts too slowly to stay", "reacts too slowly to stay"], "ωB97M-V": ["reacts too slowly to stay", "reacts too slowly to stay", "reacts too slowly to stay"]}}, "log10_of_the_precursor's_uptake_on_TiN(100)_over_that_on_SiO₂": {"without the inhibitor": {"r²SCAN+rVV10": [1.0, 1.8, 2.2], "rev-vdW-DF2": [2.0, 2.5, 2.8], "optB88-vdW": [0.0, 0.4, 1.0], "spread": [2.0, 2.1, 1.8]}}, "at_400_C": {"without the inhibitor": "By r²SCAN+rVV10, on TiN(100) the precursor binds by 6.6 eV and stays, and is assumed to be taken up at every collision, which is an upper limit, as any barrier on its way in is left out. On SiO₂ the precursor is taken up by reacting (O–H* + MoCl₅ → O–MoCl₄* + HCl), at about 10^2 s⁻¹. On SiO₂ that reaction may have an easier way than the one that is given, so the rate may be too low. Its calculated uptake is at least tenfold faster on TiN(100) by r²SCAN+rVV10 and rev-vdW-DF2, but within tenfold on the two by optB88-vdW. It's over 1 s⁻¹ on both by all 3 methods."}}, "run_times": {"about": "Measured hours of all the calculations that this pair draws on, most of which other records share. A card is a GPU.", "programs": ["dft", "dft", "PET-MAD-S 1.6.0", "dft-python", "simple-dftd3 1.7"], "r²SCAN+rVV10": {"core_hours": 1951.68}, "rev-vdW-DF2": {"core_hours": 210.63}, "optB88-vdW": {"core_hours": 251.72}, "HSE06-D3(BJ)": {"core_hours": 86.16, "card_hours": 0.11}, "ωB97M-V": {"core_hours": 101.6, "card_hours": 0.07}, "searches, and other runs": {"core_hours": 945.63, "card_hours": 0.27}}}